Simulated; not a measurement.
{"formula": "Sc2IrAl8", "space_group": "P4/mmm", "property": "plasma frequency and Fermi velocity", "method": {"name": "r²SCAN", "program": "The DFT code and BoltzTraP2 26.3.1", "known_error": "In our tests on 28 metals, its plasma frequencies missed the measured ones by 13% in the median and were mostly too high, most of all in the magnets Fe and FeSn, at 1.7 and 2.6 times the measured."}, "notes": ["BoltzTraP2 interpolated the bands from 126 irreducible k-points. The sums over the Fermi surface are at 300 K, without spin–orbit coupling. The plasma frequency is Drude's, unscreened. All electrons are taken to have one mean free path λ, which isn't calculated. Correlations that make electrons heavier are left out."], "structure": {"cell": {"a": 4.166, "c": 10.824}, "sites": [["Sc", "2g", 0, 0, 0.3122], ["Ir", "1a", 0, 0, 0], ["Al", "2e", 0, 0.5, 0.5], ["Al", "2h", 0.5, 0.5, 0.31], ["Al", "4i", 0, 0.5, 0.1269]], "relaxed_in": "r²SCAN", "starting_structure": "a calculated one from the Alexandria database"}, "values": {"plasma_frequency_eV": 4.5, "rms_fermi_velocity_1e5_m_per_s": 6.63, "resistivity_times_mean_free_path_1e-16_ohm_m2": 17.8, "lowest_plasma_frequency_eV": 3.36, "highest_plasma_frequency_eV": 4.97, "resistivity_times_mean_free_path_along_best_axis_1e-16_ohm_m2": 15.3, "resistivity_times_mean_free_path_along_worst_axis_1e-16_ohm_m2": 26.2}, "ground_state": {"method": "r²SCAN", "program": "dft", "energy_above_hull_meV_per_atom": 7, "magnetic_order": "none"}, "notes_on_the_results": {"notes": ["The plasma frequency is 4.97 eV in the ab plane and 3.36 along c, with a root mean square of 4.50. On their own k-mesh, these sums have 0.30 states per eV and atom at the Fermi level.", "The resistivity times λ is 15.3 × 10⁻¹⁶ Ω m² in the ab plane and 26.2 along c, with a harmonic mean of 17.8."]}, "run_times": {"this_property": ["r²SCAN single point with band energies (11 atoms, 256 k-points, bands at 50 k-points): 17 s on 4 vCPUs (AMD EPYC).", "r²SCAN single point with band energies, 2 runs (11 atoms, 256 k-points): 7 s (bands at 126 k-points) and 15 s (bands at 320 k-points) on 16 vCPUs (AMD EPYC).", "BoltzTraP2, band interpolation and Boltzmann transport, 2 runs (11 atoms, 6 bands): 6 s (50 irreducible k-points) and 7 s (126 irreducible k-points) on 4 vCPUs (AMD EPYC).", "Together these used 7.9 vCPU-minutes."]}}